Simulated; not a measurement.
{"formula": "Ca3TeS2", "space_group": "P-3m1", "property": "lattice thermal conductivity", "of": {"temperature_K": 600}, "method": {"name": "the phonons' Boltzmann equation with three-phonon, four-phonon and isotope scattering, and wave-like tunnelling between branches, on forces from r²SCAN+rVV10", "program": "The DFT code, phono3py 4.13 and FourPhonon 1.3, with our own scripts for the force constants", "known_error": "In our test of r²SCAN near 300 K on 44 crystals that are bonded in three dimensions, it lay typically 13% above single crystals' measured values and 50% above polycrystals', and one in ten was off by a factor of 2."}, "notes": ["Te and S are ordered here on sites with like surroundings, over which a real sample may mix them at random. The conductivity is the ordered model's. Scattering by disorder is left out, so the disordered alloy's may be several times lower, above all where it mixes unlike masses.", "The conductivity is a mean over directions, for the perfect lattice as it is at 0 K, whether or not that survives to this temperature.", "The force constants were fitted to the forces in 124 randomly displaced supercells, with Born charges found by perturbation theory with r²SCAN.", "The strongest bonds set the cubic forces' share, which says little of a loosely held atom.", "The carriers' medians are weighted by the heat that each mode carries, and that of the free path needn't be the product of the other two. These medians follow whichever modes still carry the heat, so more scattering can raise them.", "Branches are counted from the lowest at each wavevector.", "The phonons' mesh has 2,023 wavevectors, and a listed mode's share of the heat is that of all its equivalent wavevectors together. The modes nearest Γ also stand for the longer waves that the mesh misses, so their shares, and those of the lowest frequencies, depend on the mesh. The four-phonon rates are sampled at random, so the lifetime and share of a mode that is scattered mostly that way can be far off.", "Tunnelling between branches is in the conductivity, and is left out of the shares of the heat and of the medians.", "An element's sites are numbered in the order in which the structure lists them.", "Wavevectors q are in the reciprocal axes of the conventional cell.", "The values leave out spin–orbit coupling.", "The remaining notes are on the crystal's structure and ground state.", "The gap in r²SCAN+rVV10 is typically 20 to 30% too narrow, by our tests.", "With spin–orbit coupling a gap in r²SCAN+rVV10 is usually too narrow, so it needn't be nearer the real one than the gap without."], "values": {"conductivity_W_per_m_K": 3.1, "conductivity_by_axis_W_per_m_K": {"a": 3.4, "b": 3.4, "c": 2.7}, "isotopically_pure_conductivity_W_per_m_K": 3.2, "conductivity_in_100_nm_grains_W_per_m_K": 2.4, "conductivity_by_axis_within_one_100_nm_grain_W_per_m_K": {"a": 2.8, "b": 2.8, "c": 1.8}, "frequency_below_which_heat_is_carried_in_100_nm_grains_cm-1": {"50%": 89, "90%": 186}, "percent_of_heat_by_the_lowest_three_branches_in_100_nm_grains": 52, "lattice_thermal_diffusivity_mm2_per_s": 2.0, "isochoric_heat_capacity_MJ_per_m3_K": 1.59, "heat_carriers": {"median_free_path_nm": 11, "median_speed_km_per_s": 2.4, "median_lifetime_ps": 4.7, "percent_of_heat_capacity_that_carries_half_the_heat": 2.6}, "frequency_below_which_heat_is_carried_cm-1": {"50%": 70, "90%": 173}, "percent_of_heat_by_frequency_cm-1": {"0 to 25": 15, "25 to 50": 22, "50 to 75": 15, "75 to 100": 11, "100 to 125": 9, "125 to 150": 11, "150 to 175": 6, "175 to 200": 3, "200 to 225": 1, "over 225": 5}, "percent_of_heat_by_branch": {"1": 26, "2": 18, "3": 18, "4": 9, "5": 8, "6": 6, "7 to 18": 16}, "modes_that_carry_the_most_heat": [{"branch": 1, "at": "q = (1/17, 0, 1/7)", "equivalent_wavevectors": 6, "frequency_cm-1": 21, "speed_km_per_s": 2.8, "lifetime_ps": 120, "percent_of_heat": 4.1}, {"branch": 2, "at": "q = (1/17, 0, 1/7)", "equivalent_wavevectors": 6, "frequency_cm-1": 22, "speed_km_per_s": 2.9, "lifetime_ps": 110, "percent_of_heat": 4.1}, {"branch": 3, "at": "q = (0, 0, 1/7)", "equivalent_wavevectors": 2, "frequency_cm-1": 24, "speed_km_per_s": 5.2, "lifetime_ps": 88, "percent_of_heat": 3.7}, {"branch": 1, "at": "q = (1/17, 1/17, 0)", "equivalent_wavevectors": 6, "frequency_cm-1": 28, "speed_km_per_s": 2.9, "lifetime_ps": 72, "percent_of_heat": 2.2}, {"branch": 3, "at": "q = (1/17, 0, 0)", "equivalent_wavevectors": 6, "frequency_cm-1": 29, "speed_km_per_s": 5.4, "lifetime_ps": 14, "percent_of_heat": 2.0}, {"branch": 1, "at": "q = (0, 1/17, 2/7)", "equivalent_wavevectors": 6, "frequency_cm-1": 32, "speed_km_per_s": 2.9, "lifetime_ps": 52, "percent_of_heat": 1.5}, {"branch": 3, "at": "q = (0, 1/17, 1/7)", "equivalent_wavevectors": 6, "frequency_cm-1": 38, "speed_km_per_s": 5.1, "lifetime_ps": 12, "percent_of_heat": 1.4}, {"branch": 1, "at": "q = (1/17, 1/17, 2/7)", "equivalent_wavevectors": 12, "frequency_cm-1": 38, "speed_km_per_s": 2.7, "lifetime_ps": 27, "percent_of_heat": 1.2}], "heat_capacity_weighted_anharmonic_linewidth_percent_of_frequency": 2.6, "that_linewidth_without_four_phonon_scattering_percent": 1.5, "cubic_forces_at_classical_thermal_displacements_percent_of_harmonic": 26, "four_phonon_percent_of_heat_carrying_phonons_scattering": 15, "tunnelling_percent_of_conductivity": 7}, "structure": {"cell": {"a": 4.16, "c": 10.266}, "sites": [["Ca", "1a", 0, 0, 0], ["Ca", "2d", "1/3", "2/3", 0.3102], ["Te", "1b", 0, 0, 0.5], ["S", "2d", "1/3", "2/3", 0.8445]], "relaxed_in": "r²SCAN+rVV10", "starting_structure": "a calculated one from the Open Quantum Materials Database"}, "ground_state": {"method": "r²SCAN+rVV10", "program": "dft", "energy_above_hull_meV_per_atom": 46, "magnetic_order": "none"}, "notes_on_the_results": {"notes": ["The conductivity would be 25% higher without four-phonon scattering, and 1% lower in the relaxation-time approximation.", "Our own correction for the longest sound waves, which phono3py's mesh samples poorly, gives 7% of the conductivity.", "The grains' walls are taken to scatter every phonon. The conductivity in grains includes 0.21 W/(m K) of tunnelling, which was calculated again with the walls' scattering added to the modes' widths. The values by axis within one grain include tunnelling.", "Tunnelling isn't calculated again for the mean values without four-phonon scattering and with one isotope of each element, but is held at 0.21 W/(m K).", "By the fitted force constants, the lowest optical mode at Γ is 98 cm⁻¹, moving the atoms mostly perpendicular to c, with 44% of its kinetic energy on Te, 35% on Ca (35% on Ca1) and 21% on S; and the lowest mode of the waves that double the cell, at A, is 50 cm⁻¹, moving the atoms mostly perpendicular to c, with 70% of its kinetic energy on Te and 25% on Ca (25% on Ca2). A mode can be low because its atoms are heavy, so these shares needn't show which atom is held most loosely.", "A separate calculation of its harmonic spectrum, by frozen waves, found no imaginary mode at its own wavevectors."]}, "run_times": {"this_property": ["Drawing of randomly displaced supercells: 1 s on 4 vCPUs (AMD EPYC).", "r²SCAN+rVV10 single point, 72 runs: from 6 s (30 atoms, 8 k-points) to 20 s (30 atoms, 36 k-points) on 16 vCPUs (AMD EPYC), summing to 11 min.", "r²SCAN+rVV10 single point, 56 runs: from 11 s (18 atoms, 18 k-points) to 21 s (24 atoms, 12 k-points) on 4 vCPUs (AMD EPYC), summing to 15 min.", "r²SCAN DFPT permittivity and Born charges with their ground state (6 atoms, 144 k-points, further k-points of its own for the field's response): 16 s on 16 vCPUs (AMD EPYC).", "phono3py and FourPhonon, phonon Boltzmann transport with three-phonon scattering and randomly sampled four-phonon processes, after a fit of force constants to given forces (6 atoms, 2,023 three-phonon q-points): 2.6 min on 16 vCPUs (AMD EPYC).", "Together these used 4.8 vCPU-hours."]}}